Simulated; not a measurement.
{"step": "SiI3N(CH3)2* → N(CH3)2* + SiI3*", "face": "tetragonal MoSi₂(112)", "about": "Part of a network of reactions for the thermal atomic layer deposition of MoSi2 on itself. The slab was cut from the crystal at rev-vdW-DF2's lattice (a = 3.215, c = 7.867 Å), and is 8.3 Å thick, with its lowest 57% of atoms held and Si outermost. In rev-vdW-DF2 it had the lowest surface energy of 19 endings of 9 low-index faces that aren't polar, each in its smallest cell, at chemical potentials midway between those of the film's equilibria with its two neighbouring solids. In rev-vdW-DF2's tests of this slab with Cl, CO and an adatom, a finer k-mesh than the energies' moved an energy of adsorption by up to 0.02 eV (1.8%), a wider cell (where the site was the same) by 0.03 eV (2.3%), and more held layers by 0.09 eV (7.4%), where the percentages are of those energies' mean size. Its outer atoms shift off their symmetric places, in patterns that lie within 0.02 eV a cell of one another. The film is taken to be this form of the crystal, though it may grow in another, or be amorphous.", "method": "Plane-wave PAW DFT in our DFT code. rev-vdW-DF2 made the structures and vibrations, from starts that learned potentials proposed, and r²SCAN+rVV10, optB88-vdW and RPBE are single points on those structures. optB88-vdW is close kin to rev-vdW-DF2, so their agreement shows little, and RPBE has no dispersion, so it binds large fragments too weakly. A star marks what is adsorbed. Each fragment is alone in its cell on a clean face, where a film that grows is crowded and rough. Energies are electronic, with no zero-point energy unless they say so. The slab is Mo24Si60, with its lowest 48 atoms held, in a cell of 1.24 nm² by 27.5 Å, with a dipole correction. Its k-mesh is 2×2 shifted for structures and 3×3 for energies, which are extrapolated from a Gaussian smearing of 0.2 eV. Each energy had a search for lower electronic states. rev-vdW-DF2's also tested for a magnet, and the other methods have spin only where it found one. Wavenumbers are with the slab held still, so by the reduced mass the stretch of a bond to one of its atoms is too low, by up to about half where that atom is much the lighter. Reactants and products are each at their lowest found, and apart, from runs that aren't among those timed here. For a metal complex that any cycle doses, a whole silane, H2, O2, O3 and N2O, that is only among the forms in which it lands from the gas. Free molecules and solids were relaxed in rev-vdW-DF2 too, in cells and meshes of their own, and each method has one cutoff for them and the slab. Atoms count as bonded within 1.22 times the sum of their covalent radii plus 0.1 Å, and hollows of different stacking aren't told apart.", "search": "The learned potential PET-MAD began 36 scans and 80 guesses with the bonds half made, and refined the lowest. Another learned potential climbed from 32 copies of the lowest tops. DFT tried 2 of the lowest paths, and a lower one may exist. Moves between sites and conformers are taken to be faster than the step. One calculator jumped between all these structures, which is the likely cause of any warning on its trajectory's energy.", "known_errors": ["Against 15 barriers of small molecules on Ru, Rh, Ir and NiAl, derived from measurements (three are those of functionals that match molecular beams, one of them RPBE), the mean absolute error was 0.41 eV (46% of the mean size) in rev-vdW-DF2, 0.50 (55%) in r²SCAN+rVV10, 0.35 (39%) in optB88-vdW and 0.16 (18%) in RPBE. On average rev-vdW-DF2 put the 7 from the gas 0.56 eV (77%) too low, the 5 splittings on the surface 0.29 eV (31%) too low and the 3 recombinations 0.28 eV (22%) too high. In rev-vdW-DF2, 29 differences between them of over 0.2 eV (0.87 on average) were 58% off, and 86% had the right sign. So rev-vdW-DF2 missed our pass mark (0.2 eV and 25%, with differences under 50% off and 85% right in sign). RPBE met it. Trends between faces are barely tested. No measured case had a halogen, a precursor or a large ligand, or was on Mo or a silicide.", "A random 162 steps were searched again on PET-MAD alone, about three times as hard and from another seed. In rev-vdW-DF2 its top was over 0.1 eV lower (about 14% of a typical barrier) in 24, and that much higher in 11. Only 10 of the lower ones were converged saddles that lead to the products, and those were at most 0.5 eV lower.", "As a test of the program alone, VASP made r²SCAN+rVV10 single points on the same structures for 1099 steps of smaller fragments without spin. Its barriers differed from our DFT code's by a mean 0.004 eV (0.6% of their mean size), and by at most 0.03."], "outcome": "On the lowest proposed path DFT couldn't converge this step's saddle, so the barrier is only an estimate, which may be too high or too low. The top is no stationary point: DFT relaxed it with its reacting coordinates held where PET-MAD's path was highest, and with springs on any other bond within the adsorbate that was about to part. ", "reaction_energy_eV": {"rev-vdW-DF2": -1.1, "r²SCAN+rVV10": -1.19, "optB88-vdW": -1.15, "RPBE": -1.54, "range": "0.44 eV, 35% of their mean size (0.09 eV without RPBE)", "signs": "agree"}, "in_rev-vdW-DF2": {"apart": {"SiI3N(CH3)2*": "N to 1 Si", "N(CH3)2*": "N to 1 Si", "SiI3*": "Si to 1 Si"}, "at_the_top": {"bonds_to_the_slab_Å": {"N5–Si(s)": [1.88]}, "own_bonds_Å": {"C1–N5": 1.49, "N5–C6": 1.48, "Si10–I11": 2.54, "Si10–I12": 2.56, "Si10–I13": 2.52}, "bader_charge_e": -0.57, "bader_charges_e": {"C1": 0.27, "N5": -1.29, "C6": 0.27, "Si10": 1.07, "I11": -0.34, "I12": -0.32, "I13": -0.37}, "work_function_eV": {"clean": 4.58, "with_it": 4.55}, "largest_move_of_a_slab_atom_Å": 0.13, "wavenumbers_cm-1": "87i 14 24 27 39 42 45 54 58 79 92 164 185 228 236 254 271 323 347 349 476 859 995 1060 1095 1119 1193 1375 1395 1415 1426 1432 1443 2908 2909 2981 2982 3020 3021", "structure_Å": "C1 0.00 0.00 2.46; H2 0.03 0.04 3.56; H3 0.32 -1.00 2.12; H4 0.70 0.75 2.06; N5 -1.38 0.29 1.98; C6 -1.82 1.61 2.50; H7 -1.17 2.41 2.10; H8 -1.74 1.62 3.60; H9 -2.86 1.80 2.21; Si10 -2.76 -1.28 3.21; I11 -5.17 -0.58 2.83; I12 -2.11 -3.68 2.61; I13 -2.14 -0.81 5.61; Si(s) -1.49 0.18 0.11"}}, "notes": ["SiI3N(CH3)2* is taken as it lands from the gas, with no full bond from its Si to the slab. A form with one may be much lower, and may be the one in which it lands on another face.", "Past the top further bonds part, to give N(CH3)2* + SiI* + 2 I*, so the path doesn't end at the equation's products, and any backward rate follows only from detailed balance.", "In RPBE the reactant lies above the free molecule at this structure, so that method's rates here mean little."], "run_times": ["a search for a fragment's poses with the learned potential PET-MAD (97 atoms): 738 s on 16 vCPUs (AMD EPYC).", "a search for a step's saddles with the learned potential PET-MAD (97 atoms): 4,198 s on 16 vCPUs (AMD EPYC).", "rev-vdW-DF2 search for a saddle and its ends in our DFT code, with the learned potential PET-MAD choosing the steps (97 atoms): 15,074 s on 16 vCPUs (Intel Xeon).", "rev-vdW-DF2 relaxation of a slab in our DFT code (84 atoms): 23 s on 16 vCPUs (AMD EPYC).", "rev-vdW-DF2 single point on a slab in our DFT code, with a search for lower electronic states, 3 runs (84 to 97 atoms): 18 to 507 s each on 16 vCPUs (AMD EPYC).", "r²SCAN+rVV10 single point on a slab in our DFT code, with a search for lower electronic states, 2 runs (84 to 97 atoms): 123 to 184 s each on 16 vCPUs (AMD EPYC).", "optB88-vdW single point on a slab in our DFT code, with a search for lower electronic states, 2 runs (84 to 97 atoms): 34 to 65 s each on 16 vCPUs (AMD EPYC).", "RPBE single point on a slab in our DFT code, with a search for lower electronic states, 2 runs (84 to 97 atoms): 23 to 65 s each on 16 vCPUs (AMD EPYC).", "searches for saddles and their ends with a learned potential, and not DFT (97 atoms): 41 s on one shared H100.", "rev-vdW-DF2 force constants of an adsorbate by finite differences in our DFT code, 3 runs (97 atoms): 573 to 795 s each on 16 vCPUs (AMD EPYC, Intel Xeon)."]}